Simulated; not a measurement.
{"formula": "K3Bi", "space_group": "P6_3cm", "property": "band gap under pressure", "method": {"name": "r²SCAN+rVV10, from cells of slightly less and more volume with the shape and atoms relaxed, at 0 K", "program": "dft", "known_error": "In our tests of r²SCAN on nine mostly stiff crystals without moments, the gap's dE/d ln V was on average 1.0 eV from the measured one and its dE/dP 7 meV per GPa, though a soft crystal's error per GPa can be many times that."}, "notes": ["The remaining notes are on the crystal's structure and ground state.", "The ground state's two gaps alone don't show whether spin–orbit coupling has inverted the bands.", "Without spin–orbit coupling, the gap in r²SCAN+rVV10 of a compound of Pb, Bi or Po can be far wider than the real one, as it is in PbTe and Bi₂Te₃.", "With spin–orbit coupling a gap in r²SCAN+rVV10 is usually too narrow, unless the bands are inverted, so it needn't be nearer the real one than the gap without."], "caution": "Some of these results are doubtful; see the notes after them.", "structure": {"cell": {"a": 10.608, "c": 10.839}, "sites": [["K", "2a", 0, 0, 0], ["K", "4b", "1/3", "2/3", 0.0715], ["K", "6c", 0.3076, 0, 0.2129], ["K", "6c", 0.3562, 0, 0.88], ["Bi", "6c", 0.331, 0, 0.5464]], "relaxed_in": "r²SCAN+rVV10", "starting_structure": "a calculated one from the Materials Project"}, "values": {"gap_slope_with_pressure_meV_per_GPa": 110, "gap_slope_with_log_volume_eV": -1.32, "least_direct_gap_slope_with_log_volume_eV": -1.71, "hydrostatic_bulk_modulus_GPa": 12.0}, "ground_state": {"method": "r²SCAN+rVV10", "program": "dft", "energy_above_hull_meV_per_atom": 0, "band_gap_eV": 0.43, "band_gap_with_spin_orbit_eV": 0.06, "magnetic_order": "none"}, "notes_on_the_results": {"notes": ["With 2% less and more volume (steps of 0.02 in ln V), and the shape and atoms relaxed, the pressure changes by +0.25 and −0.23 GPa, which is a bulk modulus of 12.0 GPa. Each 1% of volume changes a by 0.31% and c by 0.37%.", "The r²SCAN+rVV10 gap changes by +26 meV when squeezed and by −26 meV when stretched, so dE/d ln V is −1.32 eV and dE/dP is 109.9 meV per GPa.", "The least direct gap changes by +35 meV when squeezed and by −34 meV when stretched, so its dE/d ln V is −1.71 eV and its dE/dP is 142.6 meV per GPa.", "Its elastic constants didn't settle whether the structure is mechanically stable, and these results are for it with its symmetry kept.", "Spin–orbit coupling more than halves the gap in r²SCAN+rVV10, so these values, which leave it out, may be far off."]}, "run_times": {"this_property": ["r²SCAN+rVV10 relaxation in a fixed cell, 5 runs (24 atoms, 4×4×4 k-mesh): from 24 s (1 step) to 77 s (4 steps) on 16 vCPUs (Intel Xeon), summing to 3.5 min.", "r²SCAN+rVV10 single point with band energies, 3 runs (24 atoms, 3×3×3 k-mesh, bands at 24 k-points): 12 to 14 s each on 16 vCPUs (AMD EPYC), summing to 39 s.", "Together these used 67 vCPU-minutes."]}}